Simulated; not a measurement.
{"formula": "TiCr2Ni9", "space_group": "P4/mmm", "property": "orbital make-up of the electronic states", "method": {"name": "r²SCAN, with Löwdin's projections of the states", "program": "our DFT code", "known_error": "In our tests on 61 crystals, our DFT code and VASP agreed within 0.05 eV on a centre and 1 point on a share nine times in ten, but another choice of orbitals often changes a share by 10 to 60% of itself, and typically moves a centre by 0.1 eV, or by 0.3 for an early metal's d and 0.7 for a metal's p."}, "notes": ["Our DFT code projects the states on free atoms' orbitals, made orthogonal by Löwdin's method, and our own script averages over energy, so counts and shares are approximate.", "A shell's centre is the mean energy of the middle 80% of its filled states, over all its element's atoms, and its marks are the means around their 10% and 90% points. Its count includes its share of the bonds, so a formally empty shell has one too.", "Energies are from the Fermi level, and states are counted down to −12 eV, or −17 for Ti 3d and Cr 3d. A shell may have gaps between its marks, so its centre is a mean and needn't be a level. Weight in a distant band can pull a mark far out, and the centre too.", "Densities of states are of both spins, and are converged to about 5%, except beside narrow peaks and in dips. Those at the Fermi level are averaged over about 0.1 eV, so beside a steep edge they take in its tail.", "The rest of the states lies in shells that aren't named, such as most elements' outer s, or in no orbital, as between the atoms. Most metals' empty p shells aren't projected on, so their neighbours' counts and shares take in part of that weight.", "The remaining notes are on the crystal's structure and ground state.", "r²SCAN puts the magnetic metals Cr, Fe and Co too low in energy beside many of their compounds, so one that has been made can seem unstable, most of all where that element is among its competing phases.", "r²SCAN can give a metal moments that are too large, or that the real one lacks, and can choose the wrong order."], "values": {"filled_shells": {"Ti 3d": {"electrons_per_atom": 3.0, "centre_eV": -2.82, "lower_mark_eV": -4.7, "upper_mark_eV": -0.9}, "Cr 3d": {"electrons_per_atom": 5.1, "centre_eV": -2.36, "lower_mark_eV": -4.6, "upper_mark_eV": -0.4}, "Ni 3d": {"electrons_per_atom": 8.8, "centre_eV": -2.12, "lower_mark_eV": -3.9, "upper_mark_eV": -0.6}}, "states_at_the_fermi_level_per_eV_per_atom": 0.78, "mean_states_per_eV_per_atom_in_ranges_from_the_fermi_level": {"−1.5 to 0 eV": 1.76, "−0.3 to 0 eV": 1.31, "0 to 0.3 eV": 0.58, "0 to 1.5 eV": 0.78}, "shares_at_the_fermi_level_percent": {"Ni 3d": 69, "Cr 3d": 23, "Ti 3d": 2, "the rest": 5}, "states_at_the_fermi_level_per_eV_per_atom_of_its_element": {"Ti 3d": 0.18, "Cr 3d": 1.09, "Ni 3d": 0.72}}, "structure": {"cell": {"a": 3.543, "c": 10.643}, "sites": [["Ti", "1a", 0, 0, 0], ["Cr", "2g", 0, 0, 0.3364], ["Ni", "1c", 0.5, 0.5, 0], ["Ni", "2e", 0, 0.5, 0.5], ["Ni", "2h", 0.5, 0.5, 0.3336], ["Ni", "4i", 0, 0.5, 0.1684]], "relaxed_in": "r²SCAN", "starting_structure": "a calculated one from the Alexandria database"}, "ground_state": {"method": "r²SCAN", "program": "our DFT code", "energy_above_hull_meV_per_atom": 25, "magnetic_order": "ferromagnetic"}, "notes_on_the_results": {"notes": ["Within 1.5 eV of the Fermi level the density of states, per eV and atom and averaged over about 0.1 eV, is highest (2.58) at −1.40 eV. Within 1.5 eV of the Fermi level it is lowest (0.42) at +0.80 eV."]}, "run_times": {"this_property": ["Our DFT code, r²SCAN single point with density of states (12 atoms, 400 k-points, 2,527-point k-mesh for the density of states, spin-polarised): 66 s on 16 vCPUs (AMD EPYC)."]}}